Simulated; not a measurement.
{"formula": "V2Te2O9", "space_group": "Fdd2", "property": "surface energy and band edges", "of": {"face": "(1 3 1)", "terminations": ["Te (out of TeO), with 2 O (out of TeO3) at 0.15 Å and 2 O at 1.05 Å beneath it as cut", "Te, with TeO (out of TeO3) at 0.31 Å, O (out of TeO) at 0.54 Å and O at 0.79 Å beneath it as cut"]}, "method": {"name": "r²SCAN on a slab", "program": "dft"}, "notes": ["The cut isn't flat, but goes round some atoms.", "The slab's two sides differ, so its energy and stress are their means, and any pair of numbers is in the order of the terminations.", "The slab is bare and stoichiometric. A learned potential (PET-OMat) chose its cut.", "The values leave out spin–orbit coupling.", "The remaining notes are on the crystal's structure and ground state.", "In our tests on thirteen oxides of pentavalent V, the gap in r²SCAN was from 13% narrower than the measured one to 30% wider, and more often wider."], "caution": "Some of these results are doubtful; see the notes after them.", "structure": {"cell": {"a": 6.82, "b": 28.246, "c": 7.191}, "sites": [["V", "16b", 0.0518, 0.1594, 0], ["Te", "16b", 0.0668, 0.2024, 0.4535], ["O", "8a", 0, 0, 0.1203], ["O", "16b", 0.0036, 0.0961, 0.2053], ["O", "16b", 0.0221, 0.3055, 0.7089], ["O", "16b", 0.035, 0.108, 0.8248], ["O", "16b", 0.1053, 0.2022, 0.8634]], "relaxed_in": "r²SCAN", "starting_structure": "a measured one from the Crystallography Open Database", "slab": {"atoms": 130, "thickness_A": 21.9, "surface_cell": {"a": 4.96, "b": 16.09, "gamma": 97.4}}}, "values": {"mean_surface_energy_J_per_m2": null, "ionisation_energy_eV": null, "electron_affinity_eV": null}, "ground_state": {"method": "r²SCAN", "program": "dft", "energy_above_hull_meV_per_atom": 0, "magnetic_order": "none"}, "notes_on_the_results": {"notes": ["As cut, the slab has an electric field inside, from a polar cut or from charge that passes between its sides, and it wasn't relaxed. Another termination of this face needn't have one. Such a field tilts a slab's levels, and makes its energy depend on its thickness. So its figures are unreliable, and none is given as a value.", "The cut breaks 2.5 Te–O (1.87 Å) and 2.5 V–O (1.93 to 2.34 Å) bonds per nm², for the two new faces together."], "on_the_method": {"known_error": "None applies, since it gives no value."}}, "run_times": {"this_property": ["The learned potential PET-OMat, first guess at the structure, which DFT may not use (26 atoms): 11 s on 4 vCPUs (Intel Xeon).", "The learned potential PET-OMat, screening and relaxations of candidate slabs, 6 runs: from 2.8 min (at most 128 atoms, 1 face) to 14 min (at most 128 atoms, 12 faces) on 16 vCPUs, summing to 34 min.", "r²SCAN relaxation in a fixed cell (26 atoms, 16 k-points, cell with vacuum, 8 steps): 36 s on 4 vCPUs (Intel Xeon 6975P-C).", "r²SCAN relaxation in a fixed cell, 3 runs (cell with vacuum, 10 steps): from 42 s (52 atoms, 16 k-points) to 3.7 min (156 atoms, 6 k-points) on 16 vCPUs (AMD EPYC), summing to 5.7 min.", "r²SCAN single point, 7 runs (26 atoms): from 18 s (50 k-points) to 90 s (60 k-points) on 4 vCPUs, summing to 5.6 min.", "r²SCAN single point, 19 runs: from 17 s (104 atoms, 2 k-points, cell with vacuum) to 13 min (130 atoms, 44 k-points, cell with vacuum) on 16 vCPUs, summing to 76 min.", "r²SCAN single point with band energies, 2 runs (cell with vacuum): 53 s (52 atoms, 25 k-points, bands at 38 k-points) and 6.3 min (156 atoms, 6 k-points, bands at 14 k-points) on 16 vCPUs.", "r²SCAN single point with band energies (26 atoms, 25 k-points, bands at 1 k-point): 22 s on 4 vCPUs (Intel Xeon).", "HSE06 single point with band energies (26 atoms, 25 k-points, bands at 1 k-point): 25 s on 16 vCPUs (AMD EPYC).", "HSE06 single point, 2 runs (cell with vacuum): 20 s (26 atoms, 9 k-points) and 1.9 min (104 atoms, 2 k-points) on 16 vCPUs (AMD EPYC).", "Together these used 34 vCPU-hours.", "These runs were for 8 cuts of its faces together."]}}